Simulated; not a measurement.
{"material": "P-6m2 WC(11-20) on I4/mmm In(101)", "family": "joints between two conductors", "design": {"substrate": "In", "film": "WC", "fit": 1}, "method": "One abrupt interface between two stoichiometric slabs in vacuum, at 0 K, with the film strained to the substrate. Indices are on the axes of each space group's standard setting. Each crystal was relaxed beforehand in r²SCAN+rVV10 in VASP. The learned potential PET-MAD ranked its faces and endings, and with D3 chose the arrangement, and but for magnetic metals and some other magnets set the film's thinning and inner displacements and each slab's far face, which DFT holds as they are. r²SCAN+rVV10 in our DFT code (PAW, 480 eV, dipole correction) relaxed up to 6 Å on each side of the interface, and the same atoms of each slab alone, for up to three pairs of endings. The values are those of the pair with the highest work of separation less the cost of its two cuts, which is the potential's less what the bare slabs gain in DFT.", "check_against_measurements": {"summary": "The works were compared with published values for 30 pairs. The 6 pairs of solid elements, whose values rest on estimated surface energies, were 0.27 J/m² off (root mean square), but the 24 of a metal on a carbide, nitride or boride, mostly measured as liquid drops and then raised by 28% (the median by which the solid metals' calculated surface energies exceed their liquids' measured surface tensions), were 1.3 J/m² too high on average, and their differences hardly beat predicting none (1.15 against 1.26 J/m²). The work functions of 41 faces, nearly all of elements, were 0.31 eV off, and 0.11 eV too low on average. Works between other compounds, and the distance, are unchecked. About a fifth of the library was added after this comparison: most of its magnets, ordered alloys and semimetals, every crystal of over 24 atoms, and those with Pr, Nd or a noble gas.", "properties": {"work of separation": {"bar": "missed, with an error in a change of 1.18 J/m², against a bar of 0.45 and 1.44 for predicting no change", "least_change_taken_as_resolved": "1.45 J/m²"}, "contact potential": {"bar": "missed, with an error in a change of 0.41 eV, against a bar of 0.30 and 0.82 for predicting no change", "least_change_taken_as_resolved": "0.45 eV"}}}, "warnings": ["Nothing tests how far the two crystals would react in time, or whether this interface could be grown. Other faces, endings or oxygen contents can give very different values."], "caution": "Some of these results are doubtful; see the notes after them.", "substrate": {"formula": "In", "space_group": "I4/mmm", "face": "(101)", "cells_in_the_ending": 1, "outer_planes_before_relaxing": "In, In at 2.7 Å", "bare_work_function_eV": 3.96}, "film": {"formula": "WC", "space_group": "P-6m2", "face": "(11-20)", "cells_in_the_ending": 1, "outer_planes_before_relaxing": "WC, WC at 1.5 Å, WC at 2.9 Å", "on_the_relaxed_bare_face": "each element's outermost atom lies at a depth of 0.0 Å for W and 0.1 Å for C", "note": "The lattice lengths are the unstrained crystal's, and the bare levels the strained film's.", "bare_work_function_eV": 4.76}, "fit": "2 cells of WC(11-20) on 3 of In(101), with [1-101] along [1-3-1], in 28.6 Å² and 47 atoms; the film is strained by +1.3% and −1.0% in the plane and +0.0% along its normal", "values": {"work_of_separation_J_per_m2": 2.5, "shortest_distance_across_A": 2.31, "contact_potential_eV": 0.8}, "standard_errors": {}, "definitions": {"work_of_separation_J_per_m2": "The energy to part the interface into two relaxed slabs, with the film still strained.", "shortest_distance_across_A": "The shortest distance between an atom of the substrate and one of the film.", "contact_potential_eV": "The film's work function less the substrate's, on the bare faces that join."}, "search": ["the learned potential PET-MAD, with D3's dispersion, relaxed 32 placings, and has a work of separation of 2.58 J/m² for this one", "WC ends, before relaxing and in one cell of its face, in WC, WC at 1.5 Å, WC at 2.9 Å"], "other_endings": [], "bonding": "shortest distance across 2.31 Å (C–In, the film's atom first); contacts within 1.17 times their covalent radii and 0.7 Å of both atoms' shortest: C–In 7.0 per nm² at 2.31–2.49 Å, W–In 14.0 per nm² at 2.88–3.03 Å", "structure": {"cell_A": [[4.96, 2.882, 0.0], [-4.96, 2.882, 0.0], [0.0, 0.0, 38.4]], "symbols": "In In In In In In In In In In In In In In In W C W C W C W C W C W C W C W C W C W C W C W C W C W C W C W C", "substrate_atoms": 15, "positions_from_the_learned_potential_A": [[-0.0, 3.93, 7.65], [1.65, 2.95, 10.36], [-3.31, 1.97, 12.99], [-0.06, 3.81, 16.03], [-1.56, 1.2, 18.34], [1.65, 1.05, 7.65], [-1.65, 2.95, 10.36], [3.31, 1.97, 12.99], [-3.37, 3.8, 15.51], [0.27, 4.39, 19.01], [-1.65, 1.05, 7.65], [0.0, 0.06, 10.36], [-0.0, 1.97, 12.99], [3.28, 3.85, 15.49], [1.89, 1.43, 18.34], [-1.16, 4.76, 30.75], [3.29, 3.85, 30.72], [0.04, 1.07, 29.45], [2.1, 1.79, 29.42], [-1.21, 4.67, 27.95], [-1.61, 1.08, 27.95], [0.04, 1.07, 26.51], [2.11, 1.8, 26.5], [-1.2, 4.68, 25.04], [-1.61, 1.08, 25.05], [0.03, 1.07, 23.6], [2.1, 1.79, 23.61], [-1.21, 4.67, 22.12], [-1.62, 1.07, 22.12], [0.07, 1.13, 20.74], [2.05, 1.7, 20.85], [1.32, 3.32, 30.75], [0.81, 5.29, 30.72], [-2.44, 2.51, 29.45], [-0.38, 3.23, 29.42], [1.27, 3.23, 27.95], [-4.09, 2.52, 27.95], [-2.44, 2.52, 26.51], [-0.37, 3.24, 26.5], [1.28, 3.24, 25.04], [-4.09, 2.52, 25.05], [-2.44, 2.51, 23.6], [-0.38, 3.24, 23.61], [1.28, 3.23, 22.12], [-4.1, 2.51, 22.13], [-2.42, 2.58, 20.74], [-0.42, 3.16, 20.85]], "relaxed_positions_A": [[0.0, 3.93, 7.65], [1.65, 2.95, 10.36], [-3.31, 1.97, 12.99], [0.0, 3.83, 16.03], [-1.59, 1.16, 18.43], [1.65, 1.05, 7.65], [-1.65, 2.95, 10.36], [3.31, 1.97, 12.99], [-3.33, 3.79, 15.57], [0.23, 4.37, 19.06], [-1.65, 1.05, 7.65], [0.0, 0.06, 10.36], [0.0, 1.97, 12.99], [3.32, 3.83, 15.56], [1.86, 1.44, 18.44], [-1.17, 4.77, 30.8], [3.27, 3.86, 30.77], [0.02, 1.08, 29.5], [2.09, 1.79, 29.47], [-1.22, 4.68, 28.0], [-1.63, 1.09, 28.0], [0.03, 1.08, 26.56], [2.09, 1.81, 26.55], [-1.22, 4.68, 25.1], [-1.63, 1.08, 25.11], [0.02, 1.08, 23.66], [2.09, 1.8, 23.65], [-1.22, 4.68, 22.18], [-1.64, 1.08, 22.19], [0.04, 1.09, 20.8], [2.02, 1.68, 20.91], [1.31, 3.33, 30.8], [0.79, 5.3, 30.77], [-2.46, 2.52, 29.5], [-0.39, 3.24, 29.47], [1.26, 3.24, 28.0], [-4.11, 2.53, 28.0], [-2.45, 2.52, 26.56], [-0.39, 3.25, 26.55], [1.26, 3.24, 25.1], [-4.11, 2.52, 25.11], [-2.46, 2.52, 23.66], [-0.39, 3.24, 23.65], [1.26, 3.23, 22.18], [-4.12, 2.51, 22.2], [-2.45, 2.55, 20.8], [-0.45, 3.14, 20.89]], "largest_force_eV_per_A": 0.032}, "notes_on_the_results": {"warnings": ["The joined cell has rearranged, moving an atom of In in In by 1.7 Å, and another search could end elsewhere.", "The calculated cell of In differs in shape from its measured one by over 5%, so the fit and the strains may not be the real crystal's."]}, "run_times": ["structure search with the learned potential PET-MAD and D3 (47 atoms): 101 s on 16 vCPUs (AMD EPYC).", "r²SCAN+rVV10 relaxation of a slab in our DFT code, 3 runs (15 to 47 atoms): 39 to 89 s each on 16 vCPUs (AMD EPYC).", "r²SCAN+rVV10 single point of a slab in our DFT code, 3 runs (15 to 47 atoms): 19 to 101 s each on 16 vCPUs (AMD EPYC)."]}